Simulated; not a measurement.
{"formula": "Lu2SiO5", "space_group": "C2/c", "property": "elastic stiffness", "method": {"name": "r²SCAN, from the stresses under strains of about 1% with the atoms relaxed, at 0 K", "program": "dft", "known_error": "In our tests of r²SCAN on semiconductors and insulators without moments, the bulk modulus was typically 6% from the measured one (167 crystals), and the shear modulus 4%, mostly too high (57)."}, "notes": ["The constants are the independent ones, in Voigt's notation, with x along a and y in the plane of a and b.", "The first three moduli are a polycrystal's, as Hill's means of Reuss's and Voigt's bounds, and they give the sound speeds and the Debye temperature. The hydrostatic bulk modulus is a single crystal's, in the limit of zero pressure. The minimum conductivity is Cahill's estimate of what vibrations alone would carry in the same solid fully disordered, at high temperature, and isn't the crystal's.", "An elastically stable crystal can still have unstable vibrations.", "The remaining notes are on the crystal's structure and ground state.", "The gap in r²SCAN is typically 20 to 30% too narrow, by our tests."], "values": {"bulk_modulus_GPa": 110, "shear_modulus_GPa": 68.1, "young_modulus_GPa": 169, "poisson_ratio": 0.24, "elastically_stable": true, "elastic_constants_GPa": {"C11": 245, "C12": 74.9, "C13": 89.0, "C22": 215, "C23": 28.5, "C33": 179, "C44": 66.6, "C55": 86.2, "C66": 56.3, "C15": -14.5, "C25": -2.2, "C35": 23.7, "C46": 13.6}, "density_g_per_cm3": 7.42, "hydrostatic_bulk_modulus_GPa": 107, "bulk_modulus_bounds_GPa": [107, 114], "shear_modulus_bounds_GPa": [64.7, 71.5], "universal_anisotropy_index": 0.6, "bulk_over_shear_modulus": 1.62, "young_moduli_along_x_y_z_GPa": [176, 192, 137], "linear_compressibilities_along_x_y_z_per_TPa": [1.3, 3.6, 4.49], "longitudinal_sound_speed_km_per_s": 5.2, "transverse_sound_speed_km_per_s": 3.03, "mean_sound_speed_km_per_s": 3.36, "debye_temperature_K": 428, "minimum_lattice_thermal_conductivity_W_per_m_K": 1.1}, "measured": ["Measured: Poisson's ratio 0.24 (polycrystal, 295 K, impulse excitation).", "Measured: Young's modulus 176 GPa (polycrystal, 295 K, impulse excitation).", "Measured: bulk modulus 113 GPa (polycrystal, 295 K, impulse excitation).", "Measured: bulk modulus 135 GPa.", "Measured: density 7.4 g/cm³.", "Measured: density 7.35 g/cm³ (single crystal).", "Measured: shear modulus 71 GPa (polycrystal, 295 K, impulse excitation)."], "structure": {"cell": {"a": 14.257, "b": 6.641, "c": 10.224, "beta": 122.17}, "sites": [["Lu", "8f", 0.0371, 0.2438, 0.4674], ["Lu", "8f", 0.1408, 0.1225, 0.8371], ["Si", "8f", 0.1823, 0.4077, 0.3067], ["O", "8f", 0.0178, 0.0969, 0.8977], ["O", "8f", 0.0888, 0.4919, 0.1368], ["O", "8f", 0.1203, 0.2108, 0.3249], ["O", "8f", 0.2018, 0.15, 0.6769], ["O", "8f", 0.202, 0.4282, 0.9367]], "relaxed_in": "r²SCAN", "starting_structure": "a measured one from the Crystallography Open Database"}, "ground_state": {"method": "r²SCAN", "program": "dft", "energy_above_hull_meV_per_atom": 0, "magnetic_order": "none"}, "notes_on_the_results": {"notes": ["The remaining notes are on the crystal's structure and ground state.", "An estimate puts this formula's other structure higher. It rests on a stored DFT result in the DFT code's r²SCAN."]}, "run_times": {"this_property": ["r²SCAN relaxation in a fixed cell for the elastic constants, 9 runs (32 atoms, 48 k-points): from 58 s to 3.7 min (both of those: 7 steps) on 16 vCPUs, summing to 19 min."]}}